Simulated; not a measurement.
{"formula": "Ba2CaV2Si4O14", "space_group": "P1", "property": "refractive index and optical absorption", "method": {"name": "r²SCAN+U by independent particles, moved to HSE06's gap, without excitons, local fields, phonons or spin–orbit coupling", "program": "dft", "known_error": "We have no test on magnets, and in our tests on 54 other crystals with direct gaps over 1.2 eV, it missed the refractive index measured below the gap by 3% on average."}, "notes": ["In a magnet one shift for all transitions is crude, and those within an ion's own shell, which colour many such crystals, are missing.", "The onsets share the error of HSE06's gap. In our tests on seven magnetic oxides of Ti or V, HSE06's gap was 0.9 to 2.2 eV wider than the measured one.", "Coordinates of k are in the reciprocal axes of the conventional cell.", "The remaining notes are on the crystal's structure and ground state.", "In our tests on oxides, the gap in r²SCAN with a U missed measured ones by 0.5 eV on average, and was about as often too wide as too narrow.", "r²SCAN+U can choose the wrong magnetic order, or give one to a crystal that really has none."], "structure": {"cell": {"a": 5.82, "b": 7.223, "c": 8.025, "alpha": 89.93, "beta": 105.9, "gamma": 102.42}, "sites": [["Ba", "1a", 0, 0, 0], ["Ba", "1a", 0.3619, 0.4824, 0.8616], ["Ca", "1a", 0.1858, 0.2658, 0.4064], ["V", "1a", 0.0326, 0.6358, 0.2603], ["V", "1a", 0.2806, 0.8626, 0.5765], ["Si", "1a", 0.5536, 0.7885, 0.2105], ["Si", "1a", 0.6406, 0.2251, 0.2372], ["Si", "1a", 0.7091, 0.2696, 0.6352], ["Si", "1a", 0.7448, 0.7219, 0.6166], ["O", "1a", 0.0336, 0.8132, 0.7016], ["O", "1a", 0.148, 0.9242, 0.3529], ["O", "1a", 0.1647, 0.578, 0.4841], ["O", "1a", 0.2676, 0.6873, 0.1257], ["O", "1a", 0.3864, 0.2895, 0.1834], ["O", "1a", 0.4413, 0.1592, 0.6498], ["O", "1a", 0.5912, 0.8057, 0.7275], ["O", "1a", 0.5966, 0.0074, 0.1516], ["O", "1a", 0.6426, 0.7794, 0.4187], ["O", "1a", 0.6728, 0.4912, 0.6211], ["O", "1a", 0.7202, 0.6886, 0.1242], ["O", "1a", 0.7478, 0.2077, 0.4485], ["O", "1a", 0.8724, 0.3451, 0.1809], ["O", "1a", 0.9452, 0.2565, 0.7848]], "relaxed_in": "r²SCAN+U (U = 1 eV on V)", "starting_structure": "a calculated one from the Alexandria database"}, "values": {"refractive_index_at_long_wavelengths": 1.72, "electronic_permittivity": 2.96, "refractive_index_at_589_nm": 1.74, "refractive_index_at_589_nm_by_polarisation": {"at 31° from a": 1.71, "at 37° from b": 1.73, "at 34° from c": 1.8}, "birefringence_at_long_wavelengths": 0.082, "birefringence_at_589_nm": 0.09, "abbe_number": 47, "onset_of_direct_absorption_at_1_per_μm_eV": 3.45, "onset_above_band_gap_eV": 0.1, "onset_of_direct_absorption_at_10_per_μm_eV": 6.36, "direct_absorption_at_589_nm_per_μm": 0, "efficiency_of_an_ideal_solar_cell_0.5_μm_thick_by_direct_absorption_percent": 0.6}, "ground_state": {"method": "r²SCAN+U", "program": "dft", "energy_above_hull_meV_per_atom": 96, "magnetic_order": "ferrimagnetic"}, "notes_on_the_results": {"notes": ["Every transition is moved up by 1.50 eV, which makes the least direct gap 3.42 eV, as in HSE06. The band gap in HSE06 is 3.35 eV, and without phonons nothing is absorbed between the two.", "The transition across r²SCAN+U's least direct gap, at the zone-boundary point k = (0, 0.5, 0), is forbidden or nearly so: its Kane energy 2|p|²/m is under 0.01 eV. No transition at that point up to 3.0 eV higher has a mean Kane energy of 1 eV.", "Some polarisation reaches 1 per μm at 3.42 eV, and each has done so by 4.52 eV. But they don't all reach it at once until 6.05 eV.", "The remaining notes are on the crystal's structure and ground state.", "Its opposed V moments are equal, as in an antiferromagnet, and it counts as ferrimagnetic only because no symmetry relates their sites."]}, "run_times": {"this_property": ["HSE06 single point with band energies (23 atoms, 30 k-points, bands at 7 k-points, spin-polarised): 1.9 min on 16 vCPUs (AMD EPYC).", "r²SCAN+U single point with independent-particle optics (23 atoms, 144 k-points, 72-point k-mesh for the optics, 172 bands, k·p interpolation between the k-points, spin-polarised): 2.3 min on 16 vCPUs (AMD EPYC).", "r²SCAN+U single point with independent-particle optics (23 atoms, 144 k-points, 1 k-point for the optics, 58 empty bands, spin-polarised): 3.0 min on 16 vCPUs (AMD EPYC).", "Together these used 1.9 vCPU-hours."]}}